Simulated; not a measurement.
{"conductor": "IrAl (CsCl type)", "grain_boundary": "asymmetric 52.2° boundary (3 -4 0)/(2 -11 10) (Σ75)", "guest": "Ir in place of Al", "series": ["Ir in place of Al at the asymmetric 52.2° boundary (3 -4 0)/(2 -11 10) (Σ75) of IrAl (CsCl type)", "5.95 guests per nm² at the asymmetric 52.2° boundary (3 -4 0)/(2 -11 10) (Σ75) of IrAl (CsCl type)"], "method_of_the_energies": "Plane-wave PAW DFT in our DFT code, at 0 K, without vibrations or spin–orbit coupling. The periodic cell has 330 atoms, and two boundaries about 17 Å apart, which an inversion makes alike. r²SCAN relaxed its atoms (to 0.015 eV/Å, on a coarser mesh, and without the program's test for saddles) and its third vector. The energies are single points on a mesh of 16 k-points in the whole zone, in a single layer along the normal, with a Gaussian smearing of 0.15 eV extrapolated to none, and with the search for lower electronic states on. Those in PBEsol and RPBE are on r²SCAN's structures, scaled evenly to each method's own bulk volume. The plane waves fade out smoothly around 570 eV in r²SCAN, 450 eV in PBEsol and 450 eV in RPBE. The segregation energy is the mean cost of moving a guest to the boundary from the perfect crystal, so a negative one favours the boundary. In the perfect crystal the guest is the same antisite, which needn't be the way in which the crystal takes up that excess. That cell is fixed, and has 144 sites and 70 k-points. Any of the host's formula units that are gained or lost count at the bulk's energy. The clean boundary has the same cutoffs and k-points.", "method_of_the_resistance": "Landauer transmission at zero bias between two semi-infinite perfect crystals, from plane-wave PAW DFT in our DFT code, in r²SCAN, PBEsol, LAK (the meta-GGA of Lebeda, Aschebrock and Kümmel) and PBEsol+SOC (with spin–orbit coupling), all on one structure. The junction's potential comes from a slab of 467 atoms, with about 15 Å or more of each crystal, k-points that span 38 Å or more, a Gaussian smearing of 0.1 eV and no search for lower electronic states. Each crystal's potential comes from a bulk run of its own. The plane waves fade out smoothly around 570 eV in r²SCAN, 330 eV in PBEsol, 570 eV in LAK and 330 eV in PBEsol+SOC. The conductance per area, G, is averaged over the electrons' energies at 300 K, with the atoms at rest, and is summed over 50 inequivalent k-points in r²SCAN, on a fixed mesh of 12×8. With G₁ and G₂ the perfect crystals' ballistic conductances, the specific resistance is 1/G − (1/G₁ + 1/G₂)/2, a formula that takes the arriving electrons' directions to be randomised. 1 fΩ m² is 10⁻¹⁵ Ω m². The junction is one boundary of the periodic cell, cut midway to the next on each side, and not relaxed again. The program's second, refined self-consistent run was left out.", "structure_found_by": "The clean boundary is the lowest that r²SCAN relaxed after a search on learned potentials. Each of its repeats was given 8 guests. 4 independent searches, and one more from their best, made 10,124 trials on the learned NEP89 and PET-MAD-XS, many with annealing, that varied the guests' places and the host's atoms. The learned PET-MAD ranked the best, and another learned potential annealed the lowest again. r²SCAN relaxed 19 candidates, and this is the lowest that ended soundly, as the relaxation's mesh ranked them. No larger repeat was tried, and the search kept the boundary to a layer about 10 Å thick. The host could rebuild, so the added resistance includes any change of the host's own form, and the segregation energy any gain that the clean boundary's search had missed. A guest here is one more Ir atom and one Al atom fewer, on no fixed site.", "tests": "For three lone O and C atoms at such boundaries in Ru and Cu, finer meshes at the boundary changed the segregation energy by at most 0.025 eV (2.5%). A finer sum over k-points, with 15 Å of each crystal in place of 11, changed the added resistance by at most 3% of itself. Thicker grains weren't tested with a guest. Without one, grains about 1.7 times as thick changed the resistance by 7% in MoSi2, by 4% in Cu and by under 2% in seven other conductors. On 15 ordered grain boundaries in 11 conductors, 25 Å of each crystal in the slab changed the resistance by at most 0.5%. As a second code, SIESTA with TBtrans repeated 21 of our smaller general boundaries and faults in PBEsol, on the same structures and by the same formula. Of those, 9 had guests, and all were drawn at random. Our DFT code's whole resistance differed from SIESTA's by a median 0.9%, and by at most 19%.", "lab_check": "We found no usable measurement of what a known amount of an impurity adds to a boundary's resistance. On elemental metals' clean boundaries this method missed its lab check, as in earlier studies, since real polycrystals resisted up to several times as much. These energies haven't been compared with measurements.", "geometry": {"chosen": "At random, from the boundaries with unlike planes on the two sides that fit a small periodic cell, are turned by over 15° and lie over 10° from a symmetric one, leaving out those near Σ3 to Σ11. It stands for a general boundary, but isn't a draw from a real film's.", "lower grain": {"plane": "(3 -4 0)", "along_x": "[0 0 -1]"}, "upper grain": {"plane": "(2 -11 10)", "along_x": "[-1 -2 -2]"}, "disorientation_deg": 52.2, "that_smallest_equivalent_rotation's_axis_from_the_boundary's_normal_deg": 90, "sigma": 75, "largest_strain_of_either_grain_in_the_plane_percent": 0.0, "r²SCAN_lattice_constants_A": [2.994, 2.994, 2.994]}, "doubts": ["The added resistance includes any change of the host's own form, which wasn't told apart from the guests' effect.", "Some of these results are doubtful; see the notes after them."], "guests_per_nm2": 5.95, "Ir_atoms_beyond_the_formula's_per_nm2": 11.9, "segregation_energy_eV": {"r²SCAN": -1.73, "PBEsol": -1.54, "RPBE": -1.46}, "resistance": {"r²SCAN": {"specific_resistance_fOhm_m2": 9.2, "conductance_per_fOhm_m2": 0.08043, "perfect_crystal's_ballistic_conductance_per_fOhm_m2": {"lower grain": 0.307, "upper grain": 0.31}, "percent_of_channels_reflected": {"lower grain": 73.8, "upper grain": 74.1}, "percent_that_must_reflect_for_want_of_a_channel_at_the_same_wavevector_of_this_cell": {"lower grain": 14.0, "upper grain": 15.0}, "change_in_the_resistance_on_every_other_k_point_percent": -3.5}, "PBEsol": {"specific_resistance_fOhm_m2": 8.14, "conductance_per_fOhm_m2": 0.08921, "perfect_crystal's_ballistic_conductance_per_fOhm_m2": 0.326, "percent_of_channels_reflected": 72.6, "percent_that_must_reflect_for_want_of_a_channel_at_the_same_wavevector_of_this_cell": 13.0, "change_in_the_resistance_on_every_other_k_point_percent": -2.8}, "LAK": {"specific_resistance_fOhm_m2": 11.6, "conductance_per_fOhm_m2": 0.06582, "perfect_crystal's_ballistic_conductance_per_fOhm_m2": 0.281, "percent_of_channels_reflected": 76.6, "percent_that_must_reflect_for_want_of_a_channel_at_the_same_wavevector_of_this_cell": 16.0, "change_in_the_resistance_on_every_other_k_point_percent": -2.9}, "PBEsol+SOC": {"specific_resistance_fOhm_m2": 8.6, "conductance_per_fOhm_m2": 0.08427, "perfect_crystal's_ballistic_conductance_per_fOhm_m2": {"lower grain": 0.305, "upper grain": 0.308}, "percent_of_channels_reflected": {"lower grain": 72.3, "upper grain": 72.7}, "percent_that_must_reflect_for_want_of_a_channel_at_the_same_wavevector_of_this_cell": {"lower grain": 11.0, "upper grain": 12.0}, "change_in_the_resistance_on_every_other_k_point_percent": -2.4}}, "its_range_across_methods_as_percent_of_their_mean": 37.3, "resistivity_that_one_such_boundary_across_a_line_every_10_nm_would_add_uOhm_cm": {"r²SCAN": 92.0, "PBEsol": 81.4, "LAK": 116, "PBEsol+SOC": 86.0}, "the_clean_boundary": {"r²SCAN_energy_J_m2": 1.59, "specific_resistance_fOhm_m2": {"r²SCAN": 9.71, "PBEsol": 8.8, "LAK": 11.7, "PBEsol+SOC": 9.67}}, "added_resistance": {"fOhm_m2": {"r²SCAN": -0.52, "PBEsol": -0.66, "LAK": -0.1, "PBEsol+SOC": -1.07}, "as_percent_of_the_clean": {"r²SCAN": -5.3, "PBEsol": -7.5, "LAK": -0.9, "PBEsol+SOC": -11.0}, "agreement": "It's within our margin of 1.5% in some of the methods.", "fOhm_m2_on_every_other_k_point": {"r²SCAN": -0.45, "PBEsol": -0.79, "LAK": 0.14, "PBEsol+SOC": -0.86}}, "the_boundary": {"about": "In r²SCAN, against the perfect crystal with as many atoms, so that the excess volume and the changes in pairs include the change of composition. An atom is disturbed if its dozen or so nearest neighbours lie, as a root mean square, over 0.26 Å from their places on either side, where one of the wrong element counts as missing. A guest's neighbours reach to 1.25 times its shortest bond to another element, allowing for the atoms' sizes.", "the_guest_in_the_bulk": {"sort": "in an atom's place", "neighbours_A": [["Ir", 2.66], ["Ir", 2.66], ["Ir", 2.66], ["Ir", 2.66], ["Ir", 2.66], ["Ir", 2.66], ["Ir", 2.66], ["Ir", 2.66], ["Al", 2.93], ["Al", 2.94], ["Al", 2.94], ["Al", 2.95], ["Al", 2.96], ["Al", 2.96]], "Voronoi_volume_A3": 14.0, "Bader_charge_e": -0.47}, "host's_atoms_gained_by_each_repeat": 4, "with_the_guests": {"repeat's_area_A2": 134.4, "excess_volume_A3_per_A2": 0.48, "disturbed_atoms_per_nm2": 50.6, "thickness_of_their_layer_A": 8.3, "change_in_pairs_within_2.79_A_per_nm2": {"Al–Al": 0.0, "Al–Ir": -54.3, "Ir–Ir": 29.8}, "shortest_distances_A": {"Al–Al": {"here": 2.84, "in_the_bulk": 2.99}, "Al–Ir": {"here": 2.4, "in_the_bulk": 2.59}, "Ir–Ir": {"here": 2.47, "in_the_bulk": 2.99}}, "roomiest_hole's_distance_to_its_atoms_A": {"here": 2.24, "in_the_bulk": 1.67}}, "clean": {"repeat's_area_A2": 134.4, "excess_volume_A3_per_A2": 0.53, "disturbed_atoms_per_nm2": 37.9, "thickness_of_their_layer_A": 6.0, "change_in_pairs_within_2.79_A_per_nm2": {"Al–Al": 5.2, "Al–Ir": -31.2, "Ir–Ir": 5.2}, "shortest_distances_A": {"Al–Al": {"here": 2.58, "in_the_bulk": 2.99}, "Al–Ir": {"here": 2.35, "in_the_bulk": 2.59}, "Ir–Ir": {"here": 2.68, "in_the_bulk": 2.99}}, "roomiest_hole's_distance_to_its_atoms_A": {"here": 2.19, "in_the_bulk": 1.67}}}, "structure": {"repeat_in_the_plane_A": [[8.9808, 0.0, 0.0], [-2.9936, 14.968, 0.0]], "lower_crystal": {"fills_the_heights_below_A": -0.15, "vectors_A": [[-2.9936, 0.0, 0.0], [0.0, -14.968, 0.0], [0.0, -4.191, 0.5987]], "atoms_A": [["Ir", 4.49, 14.968, 0.0], ["Al", 2.994, 17.064, -0.299]]}, "atoms_between_A": [["Ir", 7.486, -0.001, -0.006], ["Ir", 4.49, 0.0, 0.0], ["Ir", 1.495, 0.001, 0.006], ["Al", -0.005, 12.897, 0.323], ["Al", 5.983, 12.898, 0.324], ["Al", 3.0, 12.895, 0.325], ["Ir", 4.49, 10.793, 0.58], ["Ir", -1.501, 10.794, 0.588], ["Ir", 1.495, 10.79, 0.59], ["Al", -0.002, 8.685, 0.86], ["Al", 2.988, 8.687, 0.864], ["Al", 5.986, 8.687, 0.865], ["Ir", 4.488, 6.58, 1.192], ["Ir", 7.492, 6.58, 1.193], ["Ir", 1.498, 6.576, 1.206], ["Al", 5.995, 4.472, 1.497], ["Al", 2.984, 4.466, 1.509], ["Al", 0.011, 4.463, 1.515], ["Ir", 4.476, 2.378, 1.758], ["Ir", 7.498, 2.373, 1.765], ["Ir", 1.498, 2.371, 1.793], ["Al", 5.985, 0.283, 2.135], ["Al", 0.004, 0.292, 2.163], ["Al", 2.996, 0.29, 2.166], ["Ir", 4.49, 13.172, 2.399], ["Ir", 1.494, 13.179, 2.408], ["Ir", -1.494, 13.189, 2.411], ["Al", -0.008, 11.108, 2.696], ["Al", 5.994, 11.106, 2.701], ["Al", 2.986, 11.106, 2.706], ["Ir", 4.475, 8.986, 2.893], ["Ir", -1.486, 8.981, 2.907], ["Ir", 1.48, 8.977, 2.92], ["Al", 6.005, 6.866, 3.298], ["Al", 2.975, 6.854, 3.32], ["Al", 0.023, 6.841, 3.328], ["Ir", 4.488, 4.766, 3.546], ["Ir", 7.498, 4.759, 3.549], ["Ir", 1.504, 4.73, 3.604], ["Al", 5.961, 2.635, 3.771], ["Al", 2.982, 2.646, 3.927], ["Al", 0.053, 2.649, 3.969], ["Ir", 7.495, 0.567, 4.181], ["Ir", 4.489, 0.587, 4.196], ["Ir", 1.498, 0.592, 4.237], ["Al", 2.998, 13.513, 4.605], ["Al", 5.975, 13.509, 4.61], ["Al", 0.033, 13.519, 4.677], ["Ir", 4.491, 11.397, 4.736], ["Ir", 1.469, 11.392, 4.747], ["Ir", -1.48, 11.435, 4.764], ["Al", 5.991, 9.286, 4.919], ["Al", 2.95, 9.226, 4.945], ["Al", -0.03, 9.251, 5.007], ["Ir", 4.517, 7.21, 5.27], ["Ir", 7.502, 7.169, 5.306], ["Ir", 1.501, 7.111, 5.338], ["Al", 6.001, 5.16, 5.667], ["Al", 3.062, 5.101, 5.715], ["Ir", 7.315, 2.863, 5.754], ["Al", -0.061, 4.979, 5.77], ["Ir", 4.565, 2.928, 5.869], ["Ir", 1.637, 2.89, 6.106], ["Al", -0.168, 0.925, 6.575], ["Ir", -1.499, 13.937, 6.653], ["Ir", 4.46, 13.746, 6.685], ["Ir", 1.607, 13.818, 6.685], ["Ir", 4.434, 9.516, 6.853], ["Ir", -1.625, 9.515, 6.89], ["Ir", 1.502, 9.5, 6.91], ["Al", 2.905, 11.608, 6.915], ["Al", 6.121, 11.752, 6.927], ["Al", 3.389, 0.996, 6.978], ["Ir", -0.018, 11.69, 7.213], ["Ir", 6.088, 1.158, 7.51], ["Ir", 5.962, 7.096, 7.568], ["Ir", 1.54, 5.235, 7.732], ["Ir", 6.104, 3.934, 7.834], ["Ir", -0.319, 3.168, 8.018], ["Ir", -1.006, 5.696, 8.091], ["Ir", 3.623, 3.902, 8.094], ["Al", 1.372, 7.533, 8.449], ["Ir", 3.739, 6.581, 8.562], ["Ir", 1.484, 1.102, 8.567], ["Ir", 4.518, 11.697, 8.788], ["Al", 5.551, 9.057, 8.967], ["Ir", -0.992, 8.171, 8.98], ["Al", -0.482, 13.299, 9.06], ["Al", 0.518, 10.16, 9.119], ["Ir", 3.018, 9.447, 9.127], ["Al", 3.522, 14.27, 9.193], ["Ir", -1.857, 11.009, 9.231], ["Ir", 1.912, 12.267, 9.269], ["Ir", 6.089, 13.785, 9.449], ["Ir", 4.056, 0.174, 9.621], ["Al", 5.596, 2.183, 9.775], ["Ir", 8.017, 1.392, 9.86], ["Al", 0.698, 3.521, 10.168], ["Ir", 3.066, 2.756, 10.211], ["Ir", 7.122, 4.294, 10.244], ["Al", 4.63, 4.935, 10.248], ["Ir", 2.077, 5.616, 10.524], ["Al", -0.345, 6.308, 10.532], ["Ir", 6.077, 7.075, 10.695], ["Al", 3.575, 7.732, 10.793], ["Ir", 1.067, 8.46, 10.984], ["Al", -1.443, 9.258, 11.088], ["Ir", 5.042, 9.959, 11.167], ["Al", 2.533, 10.636, 11.201], ["Al", 6.519, 12.085, 11.34], ["Ir", 0.059, 11.323, 11.358], ["Ir", 4.032, 12.698, 11.433], ["Al", 1.552, 13.425, 11.457], ["Ir", -0.917, 14.09, 11.659], ["Al", 5.578, 14.77, 11.696], ["Ir", 6.07, 0.483, 11.837], ["Al", 3.592, 1.129, 11.941], ["Al", 7.581, 2.558, 12.062], ["Ir", 1.078, 1.854, 12.092], ["Ir", 5.098, 3.273, 12.253], ["Al", 2.588, 3.96, 12.344], ["Ir", 0.077, 4.665, 12.491], ["Al", 6.575, 5.362, 12.511], ["Ir", 4.084, 6.058, 12.685], ["Al", 1.584, 6.743, 12.749], ["Ir", -0.926, 7.472, 12.905], ["Al", 5.559, 8.176, 12.931], ["Ir", 3.065, 8.879, 13.107], ["Al", 0.565, 9.598, 13.17], ["Ir", -1.936, 10.305, 13.325], ["Al", 4.542, 11.011, 13.371], ["Ir", 2.065, 11.697, 13.492], ["Al", -0.44, 12.414, 13.538], ["Ir", 6.049, 13.082, 13.67], ["Al", 3.565, 13.777, 13.698], ["Ir", 1.081, 14.462, 13.865], ["Al", 1.576, 0.19, 13.922], ["Ir", 8.056, 0.882, 14.058], ["Al", 5.584, 1.58, 14.1], ["Ir", 3.092, 2.28, 14.262], ["Al", 0.588, 2.962, 14.311], ["Ir", 7.075, 3.674, 14.451], ["Al", 4.589, 4.368, 14.53], ["Ir", 2.087, 5.07, 14.667], ["Al", -0.417, 5.769, 14.746], ["Ir", 6.069, 6.475, 14.863], ["Al", 3.576, 7.173, 14.946], ["Ir", 1.076, 7.874, 15.067], ["Al", -1.426, 8.577, 15.155], ["Ir", 5.063, 9.277, 15.272], ["Al", 2.57, 9.98, 15.355], ["Ir", 0.075, 10.68, 15.469], ["Al", 6.557, 11.38, 15.57], ["Ir", 4.068, 12.077, 15.665], ["Al", 1.575, 12.77, 15.753], ["Ir", -0.92, 13.469, 15.852], ["Al", 5.566, 14.167, 15.941], ["Ir", 3.075, 14.856, 16.042], ["Al", 3.581, 0.588, 16.136], ["Ir", 1.086, 1.287, 16.24], ["Al", 7.57, 1.984, 16.33], ["Ir", 5.08, 2.681, 16.436], ["Al", 2.585, 3.379, 16.541], ["Ir", 0.089, 4.077, 16.639], ["Al", 6.573, 4.779, 16.737], ["Ir", 4.077, 5.478, 16.844], ["Al", 1.58, 6.178, 16.945]], "upper_crystal": {"fills_the_heights_above_A": 16.995, "vectors_A": [[-8.9808, 0.0, 0.0], [2.9936, -14.968, 0.0], [3.9915, 1.397, 0.1996]], "atoms_A": [["Ir", 4.074, 5.479, 16.845], ["Al", 1.58, 6.178, 16.945]]}}, "notes_on_the_results": {"doubts": ["In r²SCAN, PBEsol, LAK and PBEsol+SOC: a crystal's potential in the slab strays from its bulk's by over 0.15 eV somewhere, so the slab may be too short."]}, "run_times": ["search for the boundary's low forms, on the learned potentials NEP89, PET-MAD-XS and PET-MAD, 5 runs: 7,604 to 7,698 s each on 32 vCPUs (AMD EPYC, Intel Xeon).", "anneals by molecular dynamics, and relaxations with a learned potential, and not DFT, 3 runs (322 to 330 atoms): 578 to 912 s each on one shared H100.", "r²SCAN relaxation of a form of the boundary, in our DFT code, 16 runs (322 to 330 atoms): 242 to 885 s each on 32 vCPUs (AMD EPYC, AMD EPYC 9755, Intel Xeon).", "r²SCAN relaxation of a form of the boundary, in our DFT code, 3 runs (322 to 326 atoms): 23 to 26 s each on one H100.", "r²SCAN relaxation of the guest in the perfect crystal, in our DFT code (144 atoms): 12 s on one H100.", "r²SCAN single point of the perfect supercell, in our DFT code, 2 runs (144 atoms): 11 to 62 s each on one H100.", "r²SCAN single point of the guest in the perfect crystal, in our DFT code (144 atoms): 74 s on one H100.", "PBEsol relaxation of the bulk, in our DFT code (2 atoms): 7 s on one H200.", "PBEsol single point of the guest in the perfect crystal, in our DFT code (144 atoms): 49 s on one H100.", "PBEsol single point of the perfect supercell, in our DFT code (144 atoms): 48 s on one H100.", "RPBE relaxation of the bulk, in our DFT code (2 atoms): 13 s on one H200.", "RPBE single point of the guest in the perfect crystal, in our DFT code (144 atoms): 49 s on one H100.", "RPBE single point of the perfect supercell, in our DFT code (144 atoms): 27 s on one H100.", "r²SCAN single point of the bicrystal with its guests, in our DFT code (330 atoms): 171 s on one H100.", "r²SCAN single points of the grains' perfect crystals, in our DFT code (2 atoms): 16 s on one H100.", "PBEsol single point of the bicrystal with its guests, in our DFT code (330 atoms): 80 s on one H100.", "PBEsol single points of the grains' perfect crystals, in our DFT code (2 atoms): 11 s on one H200.", "RPBE single point of the bicrystal with its guests, in our DFT code (330 atoms): 79 s on one H100.", "RPBE single points of the grains' perfect crystals, in our DFT code (2 atoms): 16 s on one H200.", "r²SCAN single point of the bicrystal, in our DFT code (322 atoms): 141 s on one H200.", "PBEsol single point of the bicrystal, in our DFT code (322 atoms): 58 s on one H200.", "RPBE single point of the bicrystal, in our DFT code (322 atoms): 66 s on one H200.", "r²SCAN transmission in our DFT code, 2 runs (463 to 467 atoms): 799 to 897 s each on one H100.", "PBEsol transmission in our DFT code, 2 runs (463 to 467 atoms): 272 to 298 s each on one H100.", "LAK transmission in our DFT code, 2 runs (463 to 467 atoms): 854 to 934 s each on one H100.", "PBEsol+SOC transmission in our DFT code, 2 runs (463 to 467 atoms): 3,414 to 3,756 s each on one H100."]}